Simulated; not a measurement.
{"formula": "Fr3Rb2AuSb2", "space_group": "R-3m", "property": "Mössbauer parameters", "of": {"nucleus": "121Sb"}, "method": {"name": "r²SCAN+rVV10", "program": "dft", "known_error": "In our tests its isomer shifts missed 16 measured ones by 0.5 mm/s on average, and its quadrupole couplings missed 83 measured ones of various elements, three of them Sb's, by 10% in the median."}, "notes": ["The parameters are for atoms at rest. Velocities are for the γ ray of 37.13 keV. The coupling is eQVzz, for the ground level's tabulated quadrupole moment Q of −543 mb (Stone, IAEA, INDC(NDS)-0833, 2021).", "The isomer shift is against InSb, from the density at the nucleus by a straight line that is fitted to the measured shifts of 16 sites. In our tests that line put InSb itself at +0.47 mm/s, and not at zero. How well it ranks similar crystals hasn't been tested.", "Spin–orbit coupling is left out, which can move the gradients at and beside Au and Sb. In our tests it moved some heavy elements' by next to nothing, and Bi's in Bi₂Se₃ by over half.", "The remaining notes are on the crystal's structure and ground state.", "Nearly all the compounds of Fr from which the hull is built are copies of like elements' compounds, so a missing competing phase is likelier than usual.", "Without spin–orbit coupling, a narrow gap in r²SCAN+rVV10 of a compound of Sb, Te, Hg or Tl can be too wide as well as too narrow.", "With spin–orbit coupling a gap in r²SCAN+rVV10 is usually too narrow, so it needn't be nearer the real one than the gap without."], "values": {"sites": {"Sb": {"isomer_shift_mm_per_s": 0.93, "quadrupole_coupling_mm_per_s": -5.68, "Vzz_1e21_V_per_m2": 13.0, "asymmetry": 0, "Vzz_axis": "along c (towards a neighbouring Au)"}}}, "structure": {"cell": {"a": 6.356, "c": 29.586}, "sites": [["Fr", "3a", 0, 0, 0], ["Fr", "6c", 0, 0, 0.1387], ["Rb", "6c", 0, 0, 0.284], ["Au", "3b", 0, 0, 0.5], ["Sb", "6c", 0, 0, 0.4098]], "relaxed_in": "r²SCAN+rVV10", "starting_structure": "a guess, made by putting other elements into another crystal's structure, with its cell estimated from like compounds, by learned potentials and a fit to DFT's volumes"}, "ground_state": {"method": "r²SCAN+rVV10", "program": "dft", "energy_above_hull_meV_per_atom": 0, "magnetic_order": "none"}, "notes_on_the_results": {"notes": ["By Löwdin's projections, Sb's valence shell holds 1.78 s and 4.61 p electrons, of which the p orbital along the axis of Vzz holds 1.37 electrons, and the two across it 1.62 each on average. These counts move charge from anions to cations, so they compare only between sites with like neighbours, and to about 0.03 electron. In our tests such counts followed large changes of a gradient, but not always those of about 10%. In a few test crystals an s electron was worth about −19 mm/s of shift, and a p electron +1."]}, "run_times": {"this_property": ["r²SCAN+rVV10 single point with electric field gradients (8 atoms, 108 k-points): 41 s on 4 vCPUs (Intel Xeon).", "r²SCAN+rVV10 single point (8 atoms, 108 k-points): 49 s on 4 vCPUs (Intel Xeon).", "Together these used 6.0 vCPU-minutes."]}}